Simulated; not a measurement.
{"formula": "C12H10Cl2N2O4Pd", "space_group": "P-1", "property": "effective masses", "method": {"name": "r²SCAN+rVV10 without spin–orbit coupling or phonons, as the bare bands' conductivity masses, averaged over each edge's carriers at 300 K", "program": "The DFT code and BoltzTraP2 26.3.1"}, "notes": ["A carrier's mass is the harmonic mean over directions.", "The distance to the next band is the least at one k-point, among the states within 0.1 eV of the edge.", "Values are capped at 50 mₑ. A heavier mass is only rough, and the interpolation's noise can make it far too light.", "Coordinates of k are in the reciprocal axes of the conventional cell."], "caution": "Some of these results are doubtful; see the notes after them.", "values": {"electron_mass_mₑ": 2.9, "electron_masses_by_direction_mₑ": {"at 5° from [1−1−1]": 1.1, "at 29° from [1−11]": 9.7, "at 25° from a": 20}, "electron_density_of_states_mass_mₑ": 7.7, "effective_density_of_conduction_states_at_300_K_per_cm3": 5.3e+20, "conduction_bottom_at": "near k = (0.14, −0.04, 0.34)", "distance_to_the_next_conduction_band_eV": 0.06, "hole_mass_mₑ": 4.4, "hole_masses_by_direction_mₑ": {"at 5° from a": 1.7, "at 14° from b": 11, "normal to the ab plane": "over 50"}, "hole_density_of_states_mass_mₑ": 5.4, "effective_density_of_valence_states_at_300_K_per_cm3": 3.2e+20, "valence_top_at": "zone-boundary point k = (0.5, 0.5, 0.5)", "distance_to_the_next_valence_band_eV": 0.44}, "structure": {"cell": {"a": 3.773, "b": 7.52, "c": 12.157, "alpha": 75.25, "beta": 91.82, "gamma": 80.61}, "sites": [["N", "2i", 0.0292, 0.9025, 0.8602], ["H", "2i", -0.0193, 0.5035, 0.7919], ["H", "2i", 0.1405, 0.339, 0.0535], ["H", "2i", 0.185, 0.1402, 0.7622], ["H", "2i", 0.3208, 1.0033, 0.5974], ["H", "2i", 0.3495, 0.4056, 0.5602], ["Pd", "1a", 0, 0, 0], ["C", "2i", 0.0368, 0.27, 0.1321], ["C", "2i", 0.0292, 0.6446, 0.7807], ["C", "2i", 0.1426, 1.0008, 0.7632], ["C", "2i", 0.1687, 0.7404, 0.6831], ["C", "2i", 0.2162, 0.9237, 0.6727], ["C", "2i", 0.2925, 0.6431, 0.5958], ["O", "2i", 0.2237, 0.4733, 0.6144], ["O", "2i", 0.4579, 0.7163, 0.5154], ["Cl", "2i", 0.3806, 0.7313, 0.1023]], "relaxed_in": "r²SCAN+rVV10", "starting_structure": "a measured one from the Crystallography Open Database"}, "ground_state": {"method": "r²SCAN+rVV10", "program": "dft", "energy_above_hull_meV_per_atom": 204, "magnetic_order": "none"}, "notes_on_the_results": {"notes": ["Holes, whose edge lies at the zone-boundary point k = (0.5, 0.5, 0.5): 1.68 mₑ at 5° from a, 11.2 at 14° from b and 23000 normal to the ab plane, with a harmonic mean of 4.39. Their density-of-states mass, with all bands and valleys, is 5.40 mₑ. At the edge's own wavevector, the next band lies 0.56 eV lower. Among the states within 0.1 eV of the edge, that vertical distance falls to about 0.44 eV.", "The gap of these bands, 1.56 eV, is well under HSE06's with spin–orbit coupling, 2.71, so their edges may be other states than the real ones, or have other shapes.", "The remaining notes are on the crystal's structure and ground state.", "Its volume ends 7% smaller than in the measured structure from which it began. The calculation leaves out thermal and zero-point expansion.", "In our tests on crystals of molecules, so narrow a gap in r²SCAN+rVV10 was typically 25 to 40% narrower than HSE06's."], "on_the_method": {"known_error": "We have no test on crystals of molecules or on bands as narrow as its holes', whose masses depend strongly on the functional, and whose real carriers often hop as small polarons."}}, "run_times": {"this_property": ["r²SCAN+rVV10 single point with band energies, 6 runs (31 atoms, 30 k-points): from 6 s (bands at 1 k-point) to 21 s (bands at 272 k-points) on 16 vCPUs (AMD EPYC), summing to 87 s.", "BoltzTraP2, band interpolation and Boltzmann transport (31 atoms, 4 bands, 632 irreducible k-points): 5 s on 4 vCPUs (AMD EPYC).", "Together these used 24 vCPU-minutes."]}}